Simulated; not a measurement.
{"formula": "PdF2", "space_group": "P2_1/c", "property": "spin–orbit splittings at the band edges", "method": {"name": "r²SCAN with spin–orbit coupling", "program": "dft", "known_error": "In our tests on 11 semiconductors with no atom heavier than tellurium, r²SCAN's split-off energies were typically 5% under the measured ones (in Carrier and Wei, arXiv:cond-mat/0403409), while its gaps are usually too narrow, and its spin splittings have had only one test against measurement (Sakano et al., arXiv:1205.3005)."}, "notes": ["The bands, and so the gap, were made self-consistent with spin–orbit coupling, with no atom moved.", "The crystal has an inversion, which with time reversal keeps every level twofold, so no band's spins are split.", "Coordinates of k are in the reciprocal axes of the conventional cell."], "caution": "The crystal's structure or ground state is in some doubt; see the notes after the results.", "structure": {"cell": {"a": 4.105, "b": 4.184, "c": 5.414, "beta": 115.95}, "sites": [["Pd", "2a", 0, 0, 0], ["F", "4e", 0.2444, 0.1664, 0.7803]], "relaxed_in": "r²SCAN+rVV10", "starting_structure": "a calculated one from the Alexandria database"}, "values": {"r²SCAN_gap_without_the_coupling_eV": 0.82, "r²SCAN_gap_with_the_coupling_eV": 0.79, "valence_top_at": "Γ", "conduction_bottom_at": "near k = (0.31, 0, −0.21)", "valence_spin_splitting_meV": 0, "valence_spin_splitting_coefficient_α_eV_Å": 0, "conduction_spin_splitting_meV": 0, "conduction_spin_splitting_coefficient_α_eV_Å": 0}, "ground_state": {"method": "r²SCAN+rVV10", "program": "dft", "energy_above_hull_meV_per_atom": 77, "magnetic_order": "none"}, "notes_on_the_results": {"notes": ["Without the coupling, neither edge is a threefold level that lies clear of the other bands, so no split-off energy is given.", "The remaining notes are on the crystal's structure and ground state.", "The crystal lies 77 meV per atom above another structure of this formula, a measured one (COD 1008246) in space group Pa-3.", "Another structure of this formula, a measured one (COD 2310524) in space group P4_2/mnm, lies 59 meV per atom below the crystal.", "In our tests on compounds of Rh, Ir, Pd, Pt or Au with oxygen or a halogen, so narrow a gap in r²SCAN+rVV10 was typically 45 to 65% narrower than HSE06's, which may itself be too wide."]}, "run_times": {"this_property": ["r²SCAN single point, 2 runs (6 atoms): 6 s (120 k-points) and 11 s (420 k-points) on 4 vCPUs (AMD EPYC).", "r²SCAN single point with band energies (6 atoms, 240 k-points, bands at 421 k-points): 7 s on 16 vCPUs (AMD EPYC).", "r²SCAN single point with band energies (6 atoms, 240 k-points, bands at 15 k-points): 7 s on 4 vCPUs (AMD EPYC).", "r²SCAN+SOC single point with band energies (6 atoms, 200 k-points, with a search for the band edges over many further k-points): 8 s on 16 vCPUs (AMD EPYC).", "Together these used 5.6 vCPU-minutes."]}}